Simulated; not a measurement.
{"formula": "CrPd3", "space_group": "Pm-3m", "property": "electric field gradients and quadrupole couplings", "method": {"name": "r²SCAN", "program": "our DFT code", "known_error": "In our tests on 74 crystals, none a known magnet or with a U, 83 quadrupole couplings lay typically 10% from the measured ones, but small ones can be far off, and in four salts with nearly degenerate d orbitals Fe's Mössbauer splittings were mostly 1.6 to 3 times too large."}, "notes": ["The gradients are for atoms at rest. Vzz is the tensor's principal value of largest size. A coupling is the size of eQVzz/h, for the isotope's tabulated quadrupole moment Q (Stone, IAEA, INDC(NDS)-0833, 2021).", "The gradient at Pd is what is left of large parts that cancel. In our repeats of gradients over 0.3 × 10²¹ V/m² that passed our other checks, our DFT code's and VASP's sizes differed by over a quarter at 3 of 36 sites of Pd and 12 of 55 of Pt.", "The gradients are those of the magnetic state, whose order, uneven filling of the orbitals or slight distortion can give a site a gradient or an asymmetry that the structure's symmetry forbids. Where it makes a site's atoms differ, the largest is given. An NQR line leaves out the hyperfine field of that order, which would split it.", "The remaining notes are on the crystal's structure and ground state.", "r²SCAN can give a metal moments that are too large, or that the real one lacks, and can choose the wrong order."], "structure": {"cell": {"a": 3.892}, "sites": [["Cr", "1a", 0, 0, 0], ["Pd", "3c", 0, 0.5, 0.5]], "relaxed_in": "r²SCAN", "starting_structure": "a calculated one from the Materials Project"}, "values": {"sites": {"Cr": {"Vzz_1e21_V_per_m2": 0.0}, "Pd": {"Vzz_1e21_V_per_m2": -3.97, "asymmetry": 0.0, "Vzz_axis": "along ⟨100⟩", "isotope": "105Pd", "quadrupole_coupling_size_MHz": 63.3, "highest_NQR_line_MHz": 19.0}}}, "ground_state": {"method": "r²SCAN", "program": "our DFT code", "energy_above_hull_meV_per_atom": 0, "magnetic_order": "antiferromagnetic"}, "notes_on_the_results": {"notes": ["Among the atoms of Pd, Vzz lies along 3 different directions.", "By Löwdin's projections, Pd's d orbitals hold 9.35 electrons, and dxy + dx²−y² − (dxz + dyz)/2 − dz² is +0.02, with z along the axis of Vzz. These counts move charge from anions to cations, so they compare only between sites with like neighbours, and to about 0.03 electron. A positive imbalance makes Vzz more positive, but uneven p orbitals, which aren't counted, often outweigh it."]}, "run_times": {"this_property": ["Our DFT code, r²SCAN single point with electric field gradients (8 atoms, 15×15×15 k-mesh, spin-polarised): 21 s on 16 vCPUs (AMD EPYC).", "Our DFT code, r²SCAN single point with electric field gradients (8 atoms, 12×12×12 k-mesh, spin-polarised): 33 s on 4 vCPUs (AMD EPYC).", "Our DFT code, r²SCAN single point (8 atoms, 9×9×9 k-mesh, spin-polarised): 27 s on 4 vCPUs (AMD EPYC).", "Together these used 9.6 vCPU-minutes."]}}